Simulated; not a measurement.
{"formula": "VMnPd4", "space_group": "Pmmm", "property": "electric field gradients and quadrupole couplings", "method": {"name": "r²SCAN", "program": "our DFT code", "known_error": "In our tests on 74 crystals, none a known magnet or with a U, 83 quadrupole couplings lay typically 10% from the measured ones, but small ones can be far off, and in four salts with nearly degenerate d orbitals Fe's Mössbauer splittings were mostly 1.6 to 3 times too large."}, "notes": ["The gradients are for atoms at rest. Vzz is the tensor's principal value of largest size. A coupling is the size of eQVzz/h, for the isotope's tabulated quadrupole moment Q (Stone, IAEA, INDC(NDS)-0833, 2021). A site's number counts its element's sites in the structure's order.", "The gradients are those of the magnetic state, whose order, uneven filling of the orbitals or slight distortion can give a site a gradient or an asymmetry that the structure's symmetry forbids. Where it makes a site's atoms differ, the largest is given. An NQR line leaves out the hyperfine field of that order, which would split it.", "The remaining notes are on the crystal's structure and ground state.", "r²SCAN can give a metal moments that are too large, or that the real one lacks, and can choose the wrong order."], "caution": "Some of these results are doubtful; see the notes after them.", "structure": {"cell": {"a": 2.78, "b": 3.794, "c": 8.331}, "sites": [["V", "1a", 0, 0, 0], ["Mn", "1h", 0.5, 0.5, 0.5], ["Pd", "2q", 0, 0, 0.335], ["Pd", "2t", 0.5, 0.5, 0.161]], "relaxed_in": "r²SCAN", "starting_structure": "a calculated one from the Alexandria database"}, "values": {"sites": {"V": {"Vzz_1e21_V_per_m2": 2.99, "asymmetry": 0.46, "Vzz_axis": "along c (towards a neighbouring Pd)", "isotope": "51V", "quadrupole_coupling_size_MHz": 3.75, "highest_NQR_line_MHz": 0.787}, "Mn": {"Vzz_1e21_V_per_m2": 2.43, "asymmetry": 0.59, "isotope": "55Mn", "quadrupole_coupling_size_MHz": 19.4, "highest_NQR_line_MHz": 5.49}, "Pd1": {"Vzz_1e21_V_per_m2": -3.04, "asymmetry": 0.4, "isotope": "105Pd", "quadrupole_coupling_size_MHz": 48.5, "highest_NQR_line_MHz": 14.1}, "Pd2": {"Vzz_1e21_V_per_m2": 4.27, "asymmetry": 0.34, "isotope": "105Pd", "quadrupole_coupling_size_MHz": 68.1, "highest_NQR_line_MHz": 20.0}}}, "ground_state": {"method": "r²SCAN", "program": "our DFT code", "energy_above_hull_meV_per_atom": 33, "magnetic_order": "antiferromagnetic"}, "notes_on_the_results": {"notes": ["By Löwdin's projections, V's d orbitals hold 3.73 electrons, and dxy + dx²−y² − (dxz + dyz)/2 − dz² is +0.20, with z along the axis of Vzz. These counts move charge from anions to cations, so they compare only between sites with like neighbours, and to about 0.03 electron. A positive imbalance makes Vzz more positive, but uneven p orbitals, which aren't counted, often outweigh it.", "The gradient at Pd1 and Pd2 is what is left of large parts that cancel. In our repeats of gradients over 0.3 × 10²¹ V/m² that passed our other checks, our DFT code's and VASP's sizes differed by over a quarter at 3 of 36 sites of Pd and 12 of 55 of Pt.", "At Mn, Pd1 and Pd2, a coarser mesh of k-points may change the gradient by up to a quarter, or by 0.04 × 10²¹ V/m² where it is small.", "The remaining notes are on the crystal's structure and ground state.", "In its magnetic order, a distortion shifts atoms by up to 0.03 Å, which is averaged out in the structure that is given."]}, "run_times": {"this_property": ["Our DFT code, r²SCAN single point with electric field gradients, 2 runs (24 atoms, spin-polarised): 3.0 min (240 k-points) and 4.7 min (540 k-points) on 16 vCPUs (AMD EPYC).", "Our DFT code, r²SCAN single point (24 atoms, 240 k-points, spin-polarised): 3.1 min on 16 vCPUs (AMD EPYC).", "Together these used 2.9 vCPU-hours."]}}